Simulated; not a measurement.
{"molecule": "CoCp(PF3)", "what": "The cross section and rate for the ionisation of (cyclopentadienyl)(trifluorophosphine)cobalt by electrons, with its polarisability, in the gas", "formula": "C5H5CoF3P", "ligands": {"Cp": "cyclopentadienyl", "PF3": "trifluorophosphine"}, "about": "Each species is calculated as one molecule in vacuum, in its lowest form found. Molecules are chosen to fill series, and some have never been made.", "series": ["The ions of MCp(PF3), in the gas", "The ions of CoCpL (L neutral), in the gas"], "method": {"structure": "The lowest form found of the neutral, a triplet, from starts that the learned potential OrbMol-v2 proposed. It was relaxed in ωB97X-D3(BJ), in PySCF.", "cross_section": "The binary-encounter-Bethe (BEB) model of Kim and Rudd (Phys. Rev. A 50, 3954), a formula with no fitted constant, on the binding and kinetic energies of Hartree–Fock orbitals from PySCF 2.15.1. Those are in def2-TZVP. The level with the largest share (50%) of the orbital that ωB97X-D3(BJ)'s ion lacks is moved to ωB97M-V's vertical ionisation energy, as is any that lies above that, and the others keep Hartree–Fock's energies, which are often too deep. The rates depend strongly on those levels, so they're rougher than the peak. It's the total over all the ions that a collision gives, but leaves out excitation followed by autoionisation. Orbitals of like energies are listed together. Atoms beyond Ne have that basis uncontracted, and SBKJC core potentials, after Huo and Kim (Chem. Phys. Lett. 319, 576). Ionisation from those cores is left out.", "on_G₀W₀'s_levels": "The same sum, on ωB97X-D3(BJ)'s orbitals in that basis, with their binding energies from PySCF's G₀W₀ (density-fitted, by analytic continuation), and with no level moved. Each estimates a band of the photoelectron spectrum, without spin–orbit coupling, though beyond about 20 eV a real band often breaks up into satellites. Levels that DFT puts deeper than 40 eV only keep DFT's energies, and are marked so. A level's make-up is Löwdin's, in the free atoms' orbitals. Each spin has levels of its own, which only roughly stand for the ion's multiplets.", "dipole_and_polarisability": "ωB97M-V without its VV10 term, in PySCF, with all electrons in x2c-TZVPPall and diffuse functions. The polarisability is the electronic part alone, from the dipole in small static fields."}, "checks_against_measurements": ["On 1 measured peak cross section of a transition metal's compound, BEB on Hartree–Fock's levels is off by 0.30 Å² (2.0%), but that is too few to judge. BEB on G₀W₀'s levels is off by 9.7%.", "The rates, and the cross sections away from the peak, aren't checked.", "On 23 measured first photoelectron bands of transition metals' compounds (mostly closed shells), G₀W₀ is off by a mean of 0.25 eV (2.6%) and at most 0.7 eV, which passes the limit of 5% that was set beforehand. Their deeper levels aren't checked.", "On 16 measured polarisabilities (of hydrides, halides, three metallocenes and OsO4), ωB97M-V is off by a mean of 0.31 Å³ (3.6%), which passes the limit of 6% that was set beforehand, as do its trends. It had no case like this one, so this counts as unchecked."], "vertical_ionisation_energy_eV": {"ωB97M-V": 7.6, "PBE0-D3(BJ)": 7.51, "r²SCAN-D4": 7.59, "B2GP-PLYP-D3(BJ)": 8.14}, "Hartree–Fock_orbitals_[binding_eV,kinetic_eV,electrons]": [[6.9, 57.9, 1, "moved to the ionisation energy"], [8.8, 36.8, 2], [9.6, 32.7, 2], [12.4, 53.6, 1], [13.6, 115.2, 1, "moved to the ionisation energy"], [13.9, 180.9, 1], [14.4, 72.9, 1], [14.6, 38.0, 3], [14.8, 86.8, 1], [15.2, 44.7, 3], [15.4, 35.3, 2], [16.0, 48.4, 1], [17.0, 182.1, 1], [17.2, 201.8, 1], [17.7, 92.6, 3], [18.0, 88.5, 3], [18.2, 196.2, 1], [18.7, 198.6, 1], [18.9, 170.4, 1], [19.2, 84.3, 4], [19.7, 31.3, 1], [19.8, 46.5, 1], [20.4, 35.9, 1], [20.5, 40.0, 1], [20.5, 47.4, 1], [20.5, 59.7, 2], [20.7, 63.4, 1], [21.0, 74.8, 4], [24.6, 62.5, 2], [26.6, 42.4, 4], [32.4, 38.1, 2], [44.0, 104.7, 4], [45.5, 92.9, 2], [77.0, 113.6, 3], [86.2, 116.1, 3], [120.9, 60.0, 1], [128.7, 60.9, 1], [306.0, 435.9, 10], [716.1, 1013.4, 6]], "BEB_cross_section_Å²": {"8 eV": 0.0496, "10 eV": 0.577, "12 eV": 1.46, "15 eV": 2.71, "20 eV": 5.48, "30 eV": 10.9, "50 eV": 16.1, "70 eV": 17.9, "100 eV": 18.2, "200 eV": 15.6, "500 eV": 9.88, "1000 eV": 6.2}, "its_peak": {"eV": 90, "Å²": 18.3}, "BEB_rate_coefficient_for_Maxwellian_electrons_m³_per_s": {"kT = 2 eV": {"value": 7.3e-16, "with_the_methods'_highest_and_lowest_ionisation_energies": [6.3e-16, 7.5e-16]}, "kT = 3 eV": {"value": 4.4e-15, "with_the_methods'_highest_and_lowest_ionisation_energies": [4e-15, 4.4e-15]}, "kT = 5 eV": {"value": 2.3e-14, "with_the_methods'_highest_and_lowest_ionisation_energies": [2.2e-14, 2.4e-14]}, "kT = 10 eV": {"value": 1.1e-13, "with_the_methods'_highest_and_lowest_ionisation_energies": [1.1e-13, 1.1e-13]}}, "on_G₀W₀'s_levels": {"G₀W₀_levels_[binding_eV,kinetic_eV,electrons,make-up]": [[7.8, 68.7, 1, "69% C 2p"], [7.8, 105.3, 1, "46% Co 3d, 42% C 2p"], [8.0, 65.2, 1, "77% C 2p"], [8.1, 125.8, 1, "55% Co 3d, 41% C 2p"], [8.7, 126.9, 1, "58% Co 3d, 36% C 2p"], [8.7, 158.0, 1, "76% Co 3d"], [9.1, 103.5, 1, "49% C 2p, 47% Co 3d"], [9.2, 177.4, 1, "80% Co 3d"], [9.5, 183.5, 1, "87% Co 3d"], [9.8, 190.1, 1, "90% Co 3d"], [10.4, 130.7, 1, "52% Co 3d, 27% C 2p"], [10.7, 165.7, 1, "73% Co 3d, 23% C 2p"], [12.6, 51.3, 1, "26% F 2p, 26% C 2p"], [12.9, 61.9, 1, "47% C 2p"], [13.1, 38.2, 3, "77% C 2p"], [13.1, 44.2, 1, "70% C 2p"], [13.8, 36.6, 3, "67% C 2p"], [13.8, 50.3, 2, "64% C 2p, 20% H 1s"], [14.1, 56.6, 1, "48% C 2p, 20% F 2p"], [15.7, 92.9, 2, "100% F 2p"], [16.1, 89.0, 4, "96% F 2p"], [17.3, 81.8, 4, "98% F 2p"], [17.5, 28.6, 2, "54% C 2p, 29% H 1s"], [18.0, 37.4, 2, "48% C 2p, 25% C 2s"], [18.1, 46.7, 1, "30% C 2p, 28% F 2p"], [18.3, 50.5, 3, "38% F 2p, 23% C 2p"], [19.3, 75.8, 4, "83% F 2p"], [22.4, 63.0, 2, "57% F 2p, 25% P 3s"], [22.5, 42.5, 4, "55% C 2s, 30% C 2p"], [27.0, 38.8, 2, "63% C 2s, 25% C 2p"], [38.1, 105.4, 4, "88% F 2s"], [39.6, 90.2, 2, "75% F 2s"], [66.9, 113.6, 3, "100% Co 3p", "DFT's"], [69.6, 114.7, 3, "99% Co 3p", "DFT's"], [105.0, 59.8, 1, "98% Co 3s", "DFT's"], [107.6, 60.2, 1, "98% Co 3s", "DFT's"], [279.8, 435.5, 10, "99% C 1s", "DFT's"], [674.9, 1012.8, 6, "100% F 1s", "DFT's"]], "BEB_cross_section_Å²": {"8 eV": 0.0242, "10 eV": 0.612, "12 eV": 1.42, "15 eV": 3.05, "20 eV": 6.66, "30 eV": 13.0, "50 eV": 19.1, "70 eV": 21.1, "100 eV": 21.5, "200 eV": 18.5, "500 eV": 11.8, "1000 eV": 7.41}, "its_peak": {"eV": 92, "Å²": 21.5}, "BEB_rate_coefficient_for_Maxwellian_electrons_m³_per_s": {"kT = 2 eV": 7.7e-16, "kT = 3 eV": 4.8e-15, "kT = 5 eV": 2.7e-14, "kT = 10 eV": 1.4e-13}, "agreement": "Its first level, at 7.75 eV, is 2% above ωB97M-V's vertical ionisation energy. Its peak is 18% above that on Hartree–Fock's levels, and its rate at kT = 3 eV is 10% above theirs."}, "in_ωB97M-V": {"dipole_moment_D": 1.21, "mean_polarisability_Å³": 15.6}, "atoms_in_ωB97X-D3(BJ)_Å": "Co 0.000 0.000 0.000; C 2.147 -0.233 -0.442; C 1.937 0.749 0.562; C 1.289 0.121 1.674; C 1.111 -1.261 1.343; C 1.635 -1.477 0.041; H 2.618 -0.068 -1.411; H 2.228 1.799 0.500; H 1.037 0.593 2.623; H 0.657 -2.019 1.983; H 1.651 -2.426 -0.494; F -0.161 -1.038 -2.904; P -0.993 -0.292 -1.810; F -2.299 -1.156 -1.913; F -1.480 0.909 -2.695", "run_times": ["ωB97X-D3(BJ) relaxations of a neutral species, with its vibrations, and its single points in four functionals and with spin–orbit coupling, and its ions at that structure, its Hartree–Fock orbitals and its dipole in small fields, in PySCF (15 atoms): 2,762 s on 8 vCPUs (AMD EPYC).", "ωB97X-D3(BJ) single points of a neutral and its cation, with the neutral's Hartree–Fock orbitals and G0W0 levels, in PySCF (15 atoms): 542 s on 8 vCPUs (Intel Xeon)."]}